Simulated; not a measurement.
{"formula": "MgTa2O6", "space_group": "Pbcn", "property": "point defect", "of": {"defect": "Ta vacancy"}, "method": {"name": "r²SCAN supercell at one k-point, searched from several starting structures in PBEsol, corrected for its size, and set against HSE06's band edges", "program": "VASP 6.6.1, with our DFT code for the band edges and the permittivity, and pydefect 0.10.1 for the correction"}, "notes": ["Charges from +3 to −5 were calculated, in a supercell of 144 atoms whose images lie 11.4 Å apart. There, at one mean-value k-point, away from Γ, VASP relaxed 85 defect structures with PBEsol, and then, with r²SCAN, the best at each charge that the defect held. A relaxation stops, often at its first step in the second functional, once it is predicted to gain under 4 meV more in the first or 8 meV in the second, and that gain is counted. One that runs out of steps may have up to 50 meV left. The size correction (after Kumagai and Oba) uses a static permittivity of 12 to 24 by axis.", "The band edges are HSE06's, by our DFT code, 5.8 eV apart. Aligned by the mean electrostatic potential, HSE06's valence-band top lies 0.75 eV below r²SCAN's, and its conduction-band bottom 0.36 eV above r²SCAN's, whose gap is 4.66 eV with the supercell's settings. These values leave out spin–orbit coupling, which narrows the ground state's gap by 0.03 eV. Unless it is said below, a deep level stays put while those edges move, so its depth changes by that edge's shift.", "Only the nearest neighbours are listed, so longer bonds may be left out.", "The remaining notes are on the crystal's structure and ground state.", "In a wide-gap oxide of Ti, V, Nb, Ta, Mo or W, the gap in r²SCAN is typically 0 to 15% below the measured edge of absorption, by our tests."], "caution": "Some of these results are doubtful; see the notes after them.", "values": {"stable_charges": null, "transition_levels": null, "formation_energy_with_fermi_level_at_valence_band_top_eV": null, "formation_energy_with_fermi_level_in_mid_gap_eV": null}, "structure": {"cell": {"a": 14.19, "b": 5.713, "c": 5.038}, "sites": [["Mg", "4c", 0, 0.1606, 0.25], ["Ta", "8d", 0.1598, 0.3215, 0.7424], ["O", "8d", 0.0793, 0.1155, 0.5902], ["O", "8d", 0.0962, 0.3952, 0.0712], ["O", "8d", 0.2442, 0.3745, 0.4176]], "relaxed_in": "r²SCAN", "starting_structure": "a guess, made by putting other elements into another crystal's structure, and relaxing or resizing it with learned potentials"}, "ground_state": {"method": "r²SCAN", "program": "our DFT code", "energy_above_hull_meV_per_atom": 0, "magnetic_order": "none"}, "notes_on_the_results": {"notes": ["The defect's levels aren't settled, since at a charge of −4 and −5 a run didn't finish or didn't settle.", "The study goes on without counting those runs of the defect, so none of the numbers below is settled. That leaves no calculated state at a charge of −5, though one there may be stable. It may lie far lower, so any formation energy below may be far too high, and any charge beyond those that were calculated is a guess. As the Fermi level rises through the gap, the defect's charge goes from +3 to +2, then 0, then −1, then −2, then −4. (+3/+2) lies 0.74 eV above the valence-band top and 5.02 eV below the conduction-band bottom. (+2/0) lies 0.94 eV above the valence-band top and 4.82 eV below the conduction-band bottom. It takes more than one electron at once (negative U), and there the charge +1 lies 0.22 eV higher. (0/−1) lies 2.14 eV above the valence-band top and 3.62 eV below the conduction-band bottom. (−1/−2) lies 2.68 eV above the valence-band top and 3.07 eV below the conduction-band bottom. (−2/−4) lies 3.03 eV above the valence-band top and 2.73 eV below the conduction-band bottom. It takes more than one electron at once (negative U), and there the charge −3 lies 0.25 eV higher.", "At a charge of −4, with one unpaired electron and 67% of the atoms' spin on one O, its 5 nearest O (at first 1.81 to 2.05 Å away) move by 0.2 to 0.7 Å outwards. At a charge of −2, with one unpaired electron and 90% of the atoms' spin on two O, one O atom nearby moves 1.4 Å, and then has 1 O at 1.34 Å. At a charge of −1, one O atom nearby moves 1.8 Å, into the empty site, and then has 2 O at 1.44 to 1.52 Å. At a charge of 0, with one unpaired electron and 94% of the atoms' spin on three O, one O atom nearby moves 1.8 Å, into the empty site, and then has 2 O at 1.34 to 1.39 Å. At a charge of +2, with one unpaired electron and 70% of the atoms' spin on two O, one O atom nearby moves 1.9 Å, into the empty site, and then has 2 O at 1.36 Å, while one other O atom moves 1.2 Å, and 5 atoms have between them formed 3 O–O bonds of 1.36 to 1.45 Å.", "Formation energy, not settled: 5.73 eV with the Fermi level in mid-gap (4.05 eV at the valence-band top and −5.49 eV at the conduction-band bottom), under the conditions of growth that favour the defect most, with a chemical potential, counted from the element at 0 K, of −8.35 eV for Ta, in equilibrium with O₂ gas at 1000 K and 1 bar and solid Mg₄Ta₂O₉ from the Materials Project. Under the conditions that favour it least, it costs 8.35 eV more. Where the energy is below zero, the defect would form until it had moved the Fermi level.", "At a charge of −3 the defect can capture an electron from the conduction-band bottom, which frees 2.98 eV. Its luminescence isn't settled, since with the atoms held the charge of −4 didn't stay on the defect, so these numbers are only for information. The atoms then move, by 5.4 amu^½ Å in mass-weighted distance, and give 2.96 eV to phonons, so the emission peaks at 0.02 eV. By the forces that set off that motion, the phonons' mean energy is 15 meV, and so the Huang–Rhys factor is 198. That makes the band 0.50 eV wide at half its height in the cold, and 0.93 eV at 300 K. The two states' parabolas cross 0.00 eV up, which is the classical barrier to capture without light. Any error in HSE06's gap passes into these energies. This capture is at the level (−3/−4), 2.78 eV above the valence-band top and 2.98 eV below the conduction-band bottom. That isn't among the levels above, since the state at a charge of −3 misses being stable by 0.25 eV where it comes nearest. In that state, one O atom nearby moves 1.6 Å away from the site, and then has 1 O at 1.50 Å.", "At a charge of −4 and −5 at least one starting structure didn't settle, or rearranged the whole cell, and is left out. At a charge of −3 or above, the vacancy's holes can bond the anions around it in many ways. So further starting structures brought those anions together, or moved one towards the empty site. The most promising new structures, if any, were also relaxed in r²SCAN, and count where it finds them clearly lower. A still lower one isn't ruled out."], "on_the_method": {"known_error": "This sort of defect wasn't checked systematically, but donors' levels deeper than 0.1 eV were 0.4 eV from measured ones on average, and anion vacancies' 0.6 eV; formation energies were 0.5 eV off for Schottky and Frenkel pairs, nearly all in halides, and a like calculation of neutral oxygen vacancies was 0.8 eV off."}}, "run_times": {"this_property": ["Our DFT code, r²SCAN single point (36 atoms, 24 k-points): 12 s on 4 vCPUs (Intel Xeon).", "Our DFT code, HSE06 single point with band energies (36 atoms, 18 k-points, bands at 2 k-points): 74 s on 16 vCPUs (AMD EPYC).", "Our DFT code, r²SCAN single point with band energies (36 atoms, 50 k-points, bands at 4 k-points): 5 s on 16 vCPUs (AMD EPYC).", "Our DFT code, r²SCAN DFPT Γ-point phonons, permittivity and Born charges with their ground state (36 atoms, 24 k-points, further k-points of its own for the field's response): 77 s on 16 vCPUs (AMD EPYC).", "pydefect, finite-size charge corrections, 95 runs: 1 to 4 s each on 4 vCPUs, summing to 4.5 min.", "Its runs, timed or not, include those on the perfect crystal, and any on an element, but not those behind its hull of competing phases."]}}